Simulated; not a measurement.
{"material": "amorphous SiO₂/largely crystalline HfO₂ with an oxide layer of 75% Sm and 25% Ta", "family": "dipole layers between amorphous silica and largely crystalline hafnia", "design": {"dopant": "Sm", "codopant": "Ta", "share": 25}, "added_cations_1e14_per_cm2": {"Sm": 5.44, "Ta": 1.81}, "method": "Learned potentials made this structure. NEP89 quenched the two films, and PET-MAD relaxed them, and then, with every mass set to 25 u, melted the middle of the stack at 5000 K, held it at 3200 K for 4.5 ps, cooled it to 1400 K in 9 ps and then to 100 K, and relaxed it. r²SCAN in our DFT code at 500 eV (PAW, Γ point, dipole correction) then relaxed it for up to 12 steps, towards 0.12 eV/Å. Atoms tagged 0 stayed where the potentials put them, and those tagged 2 moved as one body. The undoped stacks' and crystalline oxides' values were calculated beforehand in our DFT code, with the same PAW files. A threshold shift is the vacuum step of a blank, which is the same stack with a layer of HfO₂, less this stack's. The learned potential is poor for open 4f shells, so it melted Y in place of Sm, and only the DFT relaxation tells the two apart. There Sm is trivalent, with its 4f electrons held in the core, so their levels are left out of the gap.", "check_against_measurements": "This method missed its check: for six elements, differences between mean shifts were 0.32 V off, where 0.25 was allowed and predicting no change gives 0.44. That supports a large change's direction, and not its size. The other quantities are unchecked. No measured shift was compared for Sm.", "limits": "There is no silicon channel, gate metal or fixed charge, and the layer was put at the interface by hand. The potentials have no explicit long-range electrostatics. PET-MAD's energies favour large dipoles more than r²SCAN's do, so it probably exaggerates differences between layers. The slab's free faces can set its gap. The melt's height is fixed by an assumed volume for each oxide, which the added thickness mostly repeats.", "note": "This is one small glass. Its step scatters from glass to glass by 0.6 to 1.2 V, depending on the layer, so only the mean of many is a prediction. A state's shares are as our DFT code divides it among the atoms, and another division would give other shares.", "caution": "Some of these results are doubtful; see the notes after them.", "zero_of_the_shifts": "The blank only adds HfO₂ to HfO₂, which should shift nothing, yet its vacuum step lies 0.26 ± 0.05 V from that of the stack with no layer, for an unknown cause. So the zero of these shifts is unsure by about that much, and those from the blank were mostly more negative than the measured ones.", "threshold_shift_of_all_cells_V": {"mean": -0.351, "standard_error": 0.07, "cells": 128, "mean_from_the_stack_with_no_layer": -0.087}, "r2SCAN": {"vacuum_step_hafnia_less_silica_eV": -1.329, "slab_gap_eV": 3.584, "highest_filled_state_shares": {"Si": 0.0, "O": 0.94, "Hf": 0.03, "Sm": 0.03, "Ta": 0.0}, "lowest_empty_state_shares": {"Si": 0.01, "O": 0.36, "Hf": 0.08, "Sm": 0.03, "Ta": 0.53}, "threshold_shift_V": -0.199, "largest_force_left_eV_per_angstrom": 0.086, "dopants": {"Sm": {"effective_coordination_number": 4.95, "oxygen_bond_angstrom": 2.311, "share_of_its_oxygens_on_Si": 0.29, "share_of_its_oxygens_on_Hf": 0.48}, "Ta": {"effective_coordination_number": 4.66, "oxygen_bond_angstrom": 1.915, "share_of_its_oxygens_on_Si": 0.22, "share_of_its_oxygens_on_Hf": 0.33}}, "Si_O_Si_bridges": 45, "oxygens_on_one_Si": 6, "O_O_bonds": 0}, "structure_from_the_learned_potentials": {"cell_angstrom": [10.5, 10.5, 30.0], "elements": "Si O O O O O O O O O Si O Si O O Si Si Si O O O O Si O O O O O Si O O Si O O O Si Si O O O O O O O O Si O Si O O Si Si Si O Si Si Si Si O O Si O O Si O O O Si O O Si O O O Hf Hf Hf O O Hf Hf O O O O Hf O O O Hf O O Hf O O O Hf O O Hf Hf Hf O Hf O O O O Hf O Hf O O O Hf Hf O O O O Hf O Hf O Hf O O O O Hf O O O O O O O Hf O O O O Hf Hf O Sm O O O Ta Sm O O O O O O Sm O O Sm O Sm Sm Ta O", "tags": "1011111110001011000010010010010011111100010010001011111110001100110001112112111111112222111212121212212112212222211121222121221212221121112112221111111111111111111111", "positions_angstrom": [[6.702, 4.143, 12.523], [1.604, 3.578, 8.905], [8.777, 1.503, 10.282], [0.714, 2.869, 11.577], [3.953, 4.447, 15.658], [8.105, 9.565, 9.955], [7.351, 0.253, 12.149], [5.548, 3.706, 11.488], [5.571, 9.29, 10.805], [5.848, 6.997, 9.268], [1.526, 3.075, 7.372], [8.261, 9.441, 5.641], [8.361, 1.498, 11.892], [1.726, 1.472, 7.307], [9.894, 6.817, 12.097], [0.65, 7.881, 12.076], [8.939, 3.014, 6.287], [4.393, 4.19, 7.314], [9.164, 0.213, 7.764], [5.529, 4.785, 6.256], [4.897, 1.232, 10.624], [5.599, 0.946, 6.47], [9.341, 0.075, 6.147], [0.366, 9.015, 13.145], [7.541, 5.536, 7.826], [2.897, 3.779, 6.709], [4.372, 1.969, 13.126], [0.413, 10.182, 5.885], [8.28, 0.438, 9.085], [2.029, 7.143, 12.561], [4.138, 5.215, 8.547], [7.196, 8.347, 6.273], [1.75, 5.154, 10.969], [7.54, 8.074, 12.049], [9.659, 1.276, 12.858], [0.366, 2.357, 13.092], [2.098, 8.798, 9.505], [4.504, 6.856, 14.666], [1.435, 9.415, 8.125], [3.192, 10.084, 6.236], [8.231, 4.339, 5.584], [5.925, 4.551, 13.989], [5.116, 2.912, 8.01], [6.744, 0.899, 8.8], [8.387, 6.666, 9.991], [7.1, 5.345, 6.266], [7.702, 2.66, 7.311], [7.386, 6.855, 8.769], [2.967, 9.863, 10.404], [7.171, 6.848, 5.586], [1.749, 3.599, 10.535], [4.305, 6.546, 9.451], [4.49, 2.448, 11.607], [7.574, 5.449, 12.18], [4.509, 10.28, 10.08], [8.368, 6.744, 11.607], [7.124, 9.414, 11.255], [1.708, 10.411, 6.868], [7.702, 8.119, 7.803], [9.097, 1.572, 5.496], [4.419, 5.313, 14.318], [3.161, 2.971, 10.887], [4.488, 10.1, 8.466], [6.295, 1.896, 7.608], [0.91, 8.31, 10.497], [1.438, 1.553, 14.015], [5.653, 8.899, 6.291], [4.717, 10.113, 6.856], [10.487, 3.394, 6.798], [4.112, 6.292, 11.037], [2.817, 5.902, 11.926], [3.14, 7.612, 9.033], [4.752, 5.947, 24.504], [1.212, 5.881, 20.86], [5.305, 6.021, 19.013], [6.191, 9.45, 22.978], [10.416, 2.378, 19.068], [9.184, 7.511, 18.609], [1.201, 0.721, 18.966], [7.934, 0.651, 20.401], [2.624, 7.722, 20.352], [3.746, 2.519, 20.44], [6.458, 2.462, 20.766], [6.478, 5.902, 20.77], [2.311, 5.949, 24.453], [0.941, 2.449, 22.972], [10.003, 9.448, 24.504], [5.076, 0.7, 22.686], [3.756, 5.954, 20.454], [5.238, 2.346, 18.981], [9.05, 9.421, 20.412], [10.325, 7.699, 22.69], [5.252, 9.467, 19.11], [5.078, 7.698, 22.691], [5.694, 9.367, 17.018], [10.327, 4.2, 22.688], [0.101, 9.432, 18.828], [2.311, 2.449, 24.446], [6.58, 0.672, 18.897], [8.857, 4.197, 24.081], [6.194, 2.448, 22.982], [7.846, 4.172, 20.373], [10.003, 5.948, 24.504], [7.944, 7.724, 20.435], [3.78, 9.393, 20.581], [5.077, 4.197, 22.69], [2.352, 0.696, 22.49], [9.024, 5.982, 20.709], [0.942, 5.95, 22.978], [2.311, 9.452, 24.451], [3.604, 4.196, 24.078], [7.562, 2.451, 24.46], [7.605, 4.194, 22.497], [4.046, 0.639, 18.823], [2.65, 4.211, 20.407], [10.433, 5.949, 19.262], [7.604, 0.704, 22.497], [1.213, 2.553, 20.79], [7.604, 7.698, 22.496], [4.752, 9.448, 24.502], [3.605, 0.697, 24.076], [9.142, 0.738, 18.598], [6.191, 5.947, 22.98], [8.994, 2.399, 20.577], [3.606, 7.697, 24.079], [7.561, 9.452, 24.451], [6.501, 9.469, 20.845], [2.354, 4.2, 22.492], [1.229, 7.586, 18.918], [8.856, 7.698, 24.08], [10.005, 2.447, 24.501], [10.325, 0.698, 22.686], [0.502, 9.368, 16.964], [10.274, 3.581, 14.023], [4.752, 2.446, 24.504], [1.041, 4.903, 16.194], [1.27, 9.417, 20.78], [2.629, 0.67, 20.36], [7.562, 5.95, 24.453], [5.618, 2.228, 16.941], [8.565, 5.376, 16.179], [2.354, 7.698, 22.496], [0.942, 9.449, 22.976], [8.857, 0.698, 24.081], [8.14, 2.746, 15.813], [7.68, 7.621, 16.892], [2.536, 2.343, 16.733], [2.9, 9.88, 15.291], [3.998, 7.756, 18.581], [2.525, 4.092, 17.014], [4.024, 8.264, 16.242], [7.711, 2.869, 12.509], [6.511, 4.174, 18.777], [3.948, 4.298, 18.459], [1.417, 4.299, 18.748], [9.327, 4.249, 18.901], [3.38, 4.962, 13.133], [3.482, 1.41, 14.954], [6.596, 7.748, 18.956], [10.416, 2.653, 17.041], [7.528, 0.72, 16.839], [5.859, 6.202, 17.044], [0.611, 10.036, 14.951], [6.492, 4.174, 16.371], [9.719, 3.883, 15.819], [8.348, 9.463, 16.037]]}, "structure_after_r2SCAN": {"cell_angstrom": [10.5, 10.5, 30.0], "elements": "Si O O O O O O O O O Si O Si O O Si Si Si O O O O Si O O O O O Si O O Si O O O Si Si O O O O O O O O Si O Si O O Si Si Si O Si Si Si Si O O Si O O Si O O O Si O O Si O O O Hf Hf Hf O O Hf Hf O O O O Hf O O O Hf O O Hf O O O Hf O O Hf Hf Hf O Hf O O O O Hf O Hf O O O Hf Hf O O O O Hf O Hf O Hf O O O O Hf O O O O O O O Hf O O O O Hf Hf O Sm O O O Ta Sm O O O O O O Sm O O Sm O Sm Sm Ta O", "tags": "1011111110001011000010010010010011111100010010001011111110001100110001112112111111112222111212121212212112212222211121222121221212221121112112221111111111111111111111", "positions_angstrom": [[6.818, 4.112, 12.253], [1.604, 3.578, 8.905], [8.836, 1.47, 10.269], [0.796, 2.785, 11.41], [4.176, 4.604, 15.404], [8.098, 9.564, 9.952], [7.472, 0.221, 12.196], [5.745, 3.715, 11.124], [5.59, 9.345, 10.859], [5.848, 6.997, 9.268], [1.526, 3.075, 7.372], [8.261, 9.441, 5.641], [8.477, 1.467, 11.88], [1.726, 1.472, 7.307], [9.93, 6.828, 12.084], [0.673, 7.888, 11.957], [8.939, 3.014, 6.287], [4.393, 4.19, 7.314], [9.164, 0.213, 7.764], [5.529, 4.785, 6.256], [4.81, 1.253, 10.488], [5.599, 0.946, 6.47], [9.341, 0.075, 6.147], [0.372, 9.16, 12.824], [7.541, 5.536, 7.826], [2.897, 3.779, 6.709], [4.675, 2.146, 12.952], [0.413, 10.182, 5.885], [8.28, 0.438, 9.085], [2.01, 7.163, 12.564], [4.138, 5.215, 8.547], [7.196, 8.347, 6.273], [1.676, 5.199, 10.93], [7.555, 8.044, 12.034], [9.783, 1.328, 12.854], [0.546, 2.384, 12.958], [2.131, 8.749, 9.44], [4.735, 6.909, 14.187], [1.435, 9.415, 8.125], [3.192, 10.084, 6.236], [8.231, 4.339, 5.584], [5.998, 4.562, 13.644], [5.116, 2.912, 8.01], [6.744, 0.899, 8.8], [8.46, 6.741, 9.929], [7.1, 5.345, 6.266], [7.702, 2.66, 7.311], [7.386, 6.855, 8.769], [2.978, 9.77, 10.409], [7.171, 6.848, 5.586], [1.801, 3.651, 10.489], [4.304, 6.562, 9.4], [4.611, 2.546, 11.415], [7.726, 5.397, 11.994], [4.496, 10.254, 10.074], [8.433, 6.763, 11.538], [7.155, 9.414, 11.27], [1.708, 10.411, 6.868], [7.702, 8.119, 7.803], [9.097, 1.572, 5.496], [4.557, 5.36, 13.988], [3.266, 3.176, 10.842], [4.488, 10.1, 8.466], [6.295, 1.896, 7.608], [0.954, 8.145, 10.361], [1.679, 1.644, 13.822], [5.653, 8.899, 6.291], [4.717, 10.113, 6.856], [10.487, 3.394, 6.798], [4.049, 6.366, 10.98], [2.767, 5.94, 11.86], [3.188, 7.624, 8.889], [5.176, 5.942, 24.108], [1.605, 5.86, 20.48], [5.664, 6.059, 18.662], [6.615, 9.445, 22.582], [10.803, 2.346, 18.665], [9.568, 7.534, 18.25], [1.578, 0.707, 18.566], [8.327, 0.648, 20.004], [3.028, 7.726, 19.987], [4.141, 2.527, 20.046], [6.859, 2.465, 20.376], [6.889, 5.911, 20.374], [2.734, 5.944, 24.057], [1.364, 2.444, 22.576], [10.427, 9.444, 24.108], [5.5, 0.695, 22.29], [4.162, 5.968, 20.127], [5.593, 2.344, 18.613], [9.442, 9.413, 20.085], [10.749, 7.694, 22.294], [5.638, 9.483, 18.743], [5.501, 7.693, 22.295], [6.102, 9.395, 16.618], [10.75, 4.195, 22.292], [0.483, 9.399, 18.498], [2.734, 2.444, 24.05], [6.939, 0.709, 18.512], [9.28, 4.192, 23.685], [6.618, 2.444, 22.587], [8.221, 4.17, 19.954], [10.427, 5.943, 24.108], [8.342, 7.715, 20.041], [4.182, 9.418, 20.22], [5.5, 4.192, 22.294], [2.776, 0.691, 22.095], [9.421, 5.96, 20.316], [1.365, 5.944, 22.582], [2.734, 9.447, 24.055], [4.028, 4.191, 23.683], [7.985, 2.446, 24.064], [8.028, 4.189, 22.101], [4.405, 0.63, 18.426], [3.035, 4.228, 20.047], [10.809, 5.937, 18.873], [8.028, 0.699, 22.101], [1.624, 2.512, 20.408], [8.027, 7.693, 22.1], [5.175, 9.443, 24.106], [4.028, 0.692, 23.68], [9.526, 0.675, 18.225], [6.614, 5.942, 22.584], [9.387, 2.407, 20.151], [4.029, 7.692, 23.684], [7.985, 9.447, 24.055], [6.899, 9.484, 20.444], [2.778, 4.195, 22.096], [1.624, 7.535, 18.579], [9.279, 7.693, 23.684], [10.428, 2.442, 24.105], [10.749, 0.693, 22.29], [0.926, 9.193, 16.67], [10.529, 3.71, 13.785], [5.176, 2.441, 24.109], [1.23, 5.025, 16.044], [1.675, 9.417, 20.386], [3.003, 0.681, 19.965], [7.985, 5.945, 24.057], [5.798, 2.221, 16.538], [8.818, 5.481, 15.822], [2.777, 7.693, 22.1], [1.365, 9.444, 22.58], [9.28, 0.693, 23.685], [8.413, 2.849, 15.47], [8.068, 7.667, 16.435], [2.788, 2.446, 16.528], [3.165, 9.884, 14.972], [4.374, 7.781, 18.271], [2.793, 4.196, 16.737], [4.282, 8.246, 15.889], [7.785, 2.835, 12.423], [6.821, 4.178, 18.391], [4.25, 4.385, 18.116], [1.721, 4.248, 18.462], [9.652, 4.259, 18.436], [3.362, 4.943, 12.995], [3.855, 1.411, 14.827], [6.975, 7.768, 18.577], [10.687, 2.591, 16.643], [7.847, 0.767, 16.382], [6.094, 6.308, 16.677], [0.683, 10.13, 14.716], [6.691, 4.245, 15.962], [9.986, 3.974, 15.572], [8.87, 9.566, 15.53]]}, "notes_on_the_results": {"known_limit": "Where our DFT code holds a lanthanide's 4f shell in the core, it uses pslibrary's PAW files with an added f projector. That projector was set by agreement with VASP, so a repeat in VASP isn't wholly independent. "}, "run_times": ["melt and quench of 2 cells with the learned potential PET-MAD, 64 runs (166 atoms): 3,091 to 5,809 s each on 4 vCPUs (AMD EPYC, Intel Xeon).", "r²SCAN relaxation in our DFT code, 128 runs (166 atoms): 147 to 1,119 s each on 16 vCPUs (AMD EPYC, Intel Xeon).", "HSE06 single point in our DFT code, 4 runs (166 atoms): 480 to 665 s each on 16 vCPUs (AMD EPYC)."]}